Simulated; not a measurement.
{"formula": "SrSnB2S6", "space_group": "R-3", "property": "relaxed structure and formation energy", "method": {"name": "r²SCAN", "program": "dft", "known_error": "On compounds other than oxides and halides in our tests, it missed measured formation enthalpies by 0.06 eV per atom and volumes by 1.6% on average. Its competing phases and elements may have used any of our builds. Put on one zero, their energies agreed within 0.13 meV per atom in nine of ten, but about one magnetic run in fifty ended in another state."}, "notes": ["A learned potential took the relaxation's first steps, and DFT finished it. No distortion of lower symmetry was looked for, except any that an order of spins or orbitals brings, so the crystal may be unstable against one.", "The values with spin–orbit coupling rest on a further run, with no atom moved. All the others leave it out.", "The hull is built from a list of measured and predicted phases of these elements, in the same method. Most of those were relaxed by a learned potential and then loosely by DFT, which in a few left the potential's cell as it was.", "Our list of phases has no other structure of this formula, so none was compared.", "The gap in r²SCAN is typically 20 to 30% too narrow, by our tests."], "values": {"formation_energy_eV_per_atom": -0.833, "energy_above_hull_meV_per_atom": 85, "cohesive_energy_eV_per_atom": 4.35, "band_gap_eV": 1.47, "gap_is_direct": false, "least_direct_gap_eV": 1.61, "density_g_per_cm3": 3.08, "volume_Å3_per_atom": 22.62, "magnetic_order": "none", "formation_energy_with_spin_orbit_eV_per_atom": -0.831, "band_gap_with_spin_orbit_eV": 1.45, "least_direct_gap_with_spin_orbit_eV": 1.6, "dimensions_of_bonding": 3, "is_polar": false, "nearest_neighbours_Å": {"B–S": 1.81, "Sn–S": 2.58, "Sr–S": 2.99}, "neighbours": {"Sr": "6 S at 2.99 Å [SrS₆ octahedron, angles 81 to 99°]", "Sn": "6 S at 2.58 Å [SnS₆ octahedron]", "B": "3 S at 1.81 Å", "S": "1 B at 1.81 Å, 1 Sn at 2.58 Å (B–S–Sn 119°) and 1 Sr at 2.99 Å"}, "lowest_mixture_of_other_formulas": [{"formula": "SrB2S4", "space_group": "P2_1/c", "share_of_atoms": 0.7, "formation_energy_eV_per_atom": -1.101, "structure_is_from": "the Materials Project"}, {"formula": "SnS2", "space_group": "P-3m1", "share_of_atoms": 0.3, "formation_energy_eV_per_atom": -0.492, "structure_is_from": "the Materials Project"}], "energy_above_that_mixture_meV_per_atom": 85}, "structure": {"cell": {"a": 6.119, "c": 20.93}, "sites": [["Sr", "3a", 0, 0, 0], ["Sn", "3b", 0, 0, 0.5], ["B", "6c", 0, 0, 0.2339], ["S", "18f", 0.019, 0.3045, 0.2393]], "relaxed_in": "r²SCAN", "before_relaxation": {"source": "a calculated one from the Open Quantum Materials Database", "space_group": "R-3", "cell": {"a": 6.162, "c": 21.035}, "sites": [["Sr", "3a", 0, 0, 0], ["Sn", "3b", 0, 0, 0.5], ["B", "6c", 0, 0, 0.2346], ["S", "18f", 0.0197, 0.3031, 0.2401]]}}, "notes_on_the_results": {"notes": ["Through its 6 S, Sr shares corners with 6 Sn and 6 B. Through its 6 S, Sn shares corners with 6 Sr and 6 B. Through its 3 S, B shares corners with 3 Sr and 3 Sn.", "The formation energy is relative to fcc Sr (ferromagnetic in r²SCAN, unlike the real metal; the moments lower that metal by about 8 meV per Sr atom), grey Sn, α-rhombohedral B and orthorhombic S₈.", "No moments survive from a start with parallel spins.", "The band gap is indirect, from Γ to the zone-boundary point k = (0, 0, 1.5). The least direct gap lies at a point near k = (0.02, 0, 0.58). Here k is in the reciprocal axes of the conventional cell."]}, "run_times": {"relaxation_and_ground_state": ["The learned potential PET-MAD, first guess at the structure, which DFT may not use (10 atoms): 11 s on 4 vCPUs (AMD EPYC).", "r²SCAN single point, 3 runs (10 atoms): from 7 s (50 k-points, spin-polarised) to 12 s (196 k-points) on 4 vCPUs (AMD EPYC), summing to 26 s.", "r²SCAN relaxation (10 atoms, 50 k-points, 5 steps): 8 s on 4 vCPUs (AMD EPYC).", "r²SCAN single point with band energies, 3 runs (10 atoms, 50 k-points): from 7 s (bands at 7 k-points) to 17 s (bands at 63 k-points) on 4 vCPUs (AMD EPYC), summing to 35 s.", "r²SCAN+SOC single point with band energies (10 atoms, 32 k-points, bands at 10 k-points): 6 s on 16 vCPUs (AMD EPYC).", "Together these used 6.9 vCPU-minutes."]}}